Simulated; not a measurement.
{"formula": "Sc6MgZr", "space_group": "P4/mmm", "property": "relaxed structure and formation energy", "method": {"name": "r²SCAN", "program": "dft", "known_error": "On alloys and other crystals with few anions or none in our tests, it missed measured formation enthalpies by 0.05 eV per atom and volumes by 1.5% on average. Its competing phases and elements may have used any of our builds. Put on one zero, their energies agreed within 0.13 meV per atom in nine of ten, but about one magnetic run in fifty ended in another state."}, "notes": ["A learned potential took the relaxation's first steps, and DFT finished it. No distortion of lower symmetry was looked for, except any that an order of spins or orbitals brings, so the crystal may be unstable against one.", "The hull is built from a list of measured and predicted phases of these elements, in the same method. Most of those were relaxed by a learned potential and then loosely by DFT, which in a few left the potential's cell as it was.", "In our tests the cohesive energies of 22 transition metals missed by 0.4 eV per atom on average, and a compound carries its elements' errors in proportion.", "The states at the Fermi level are averaged over about 0.1 eV.", "A label such as Sc1 counts that element's sites, in the structure's order.", "The formation energy is relative to hcp Sc (ferromagnetic in r²SCAN, unlike the real metal; the moments lower that metal by about 40 meV per Sc atom), hcp Mg and ω-Zr (lower in r²SCAN than its usual form).", "Our list of phases has no other structure of this formula, so none was compared."], "caution": "Some of these results are doubtful; see the notes after them.", "structure": {"cell": {"a": 4.635, "c": 9.108}, "sites": [["Sc", "1a", 0, 0, 0], ["Sc", "1b", 0, 0, 0.5], ["Sc", "4i", 0, 0.5, 0.2551], ["Mg", "1c", 0.5, 0.5, 0], ["Zr", "1d", 0.5, 0.5, 0.5]], "relaxed_in": "r²SCAN", "before_relaxation": {"source": "a calculated one from the Alexandria database", "space_group": "P4/mmm", "cell": {"a": 4.583, "c": 9.141}, "sites": [["Sc", "1a", 0, 0, 0], ["Sc", "1b", 0, 0, 0.5], ["Sc", "4i", 0, 0.5, 0.2573], ["Mg", "1c", 0.5, 0.5, 0], ["Zr", "1d", 0.5, 0.5, 0.5]]}}, "values": {"formation_energy_eV_per_atom": 0.047, "energy_above_hull_meV_per_atom": 62, "cohesive_energy_eV_per_atom": 3.9, "band_gap_eV": 0.0, "states_at_fermi_level_per_eV_per_atom": 1.35, "unenhanced_sommerfeld_coefficient_mJ_per_K2_per_mol_of_atoms": 3.19, "density_g_per_cm3": 3.27, "volume_Å3_per_atom": 24.46, "magnetic_order": "antiferromagnetic", "kind_of_order_is_decided_in_this_method": false, "net_moment_μB_per_formula_unit": 0.0, "dimensions_of_bonding": 3, "is_polar": false, "nearest_neighbours_Å": {"Sc–Sc": 3.22, "Sc–Zr": 3.22, "Sc–Mg": 3.28}, "neighbours": {"Sc1": "4 Mg at 3.28 Å and 8 Sc at 3.28 Å [cuboctahedron]", "Sc2": "8 Sc at 3.22 Å and 4 Zr at 3.28 Å [cuboctahedron]", "Sc3": "8 Sc (2 at 3.22 and 6 at 3.28 Å), 2 Zr at 3.22 Å and 2 Mg at 3.28 Å [cuboctahedron]", "Mg": "12 Sc at 3.28 Å [cuboctahedron]", "Zr": "12 Sc (8 at 3.22 and 4 at 3.28 Å) [cuboctahedron]"}, "lowest_mixture_of_other_formulas": [{"formula": "Sc2MgZr", "space_group": "P4/mmm", "share_of_atoms": 0.5, "formation_energy_eV_per_atom": -0.032, "structure_is_from": "OQMD"}, {"formula": "Sc", "share_of_atoms": 0.5}], "energy_above_that_mixture_meV_per_atom": 62}, "notes_on_the_results": {"notes": ["The magnetic order is undecided, since the lowest states are too close to rank with confidence. DFT often gives a metal weak moments that the real one lacks, so this one's may not be real."]}, "run_times": {"relaxation_and_ground_state": ["The learned potential PET-MAD, first guess at the structure, which DFT may not use (8 atoms): 10 s on 4 vCPUs (AMD EPYC).", "r²SCAN single point, 7 runs (8 atoms): from 7 s (216 k-points, light settings) to 55 s (512 k-points, spin-polarised) on 4 vCPUs (AMD EPYC), summing to 3.5 min.", "r²SCAN single point, 6 runs (16 atoms, spin-polarised): from 22 s (144 k-points, light settings) to 62 s (256 k-points) on 16 vCPUs (AMD EPYC), summing to 3.6 min.", "r²SCAN relaxation, 3 runs (spin-polarised, 4 steps): from 19 s (8 atoms, 192 k-points) to 40 s (16 atoms, 100 k-points) on 16 vCPUs (AMD EPYC), summing to 96 s.", "r²SCAN single point (16 atoms, 108 k-points, spin-polarised, light settings): 2.1 min on 4 vCPUs (AMD EPYC).", "r²SCAN single point with band energies (16 atoms, 256 k-points, bands at 85 k-points, spin-polarised): 7.6 min on 16 vCPUs (AMD EPYC).", "Together these used 3.8 vCPU-hours."]}}